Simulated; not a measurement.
{"about": "The threshold displacement energy is the least kinetic energy that one atom of a crystal has to be given for a defect to be left behind. It decides which ions and electrons damage the crystal in plasma etching, ion implantation and electron microscopy, and it depends strongly on the direction of the kick.", "case": "Al, bonded to 6 F, in AlF3 (α-AlF₃ structure), kicked in one direction (random direction 6, along [0.3 0.7 −1 0.59], 9° from pointing at a bonded neighbour)", "series": ["Displacing Al, bonded to 6 F, in AlF3 (α-AlF₃ structure), as the kick's direction (indexed in hexagonal axes) changes", "Displacing an atom A, bonded to 6 X, in crystals AX3 of the α-AlF₃ structure, with the kick's direction fixed (random direction 6, along [0.3 0.7 −1 0.59], 9° from pointing at a bonded neighbour), as the crystal changes"], "method": "Born–Oppenheimer molecular dynamics in r²SCAN, in VASP (plane waves to 450 eV, the PAW files Al_GW, F_GW_new, the Γ point alone, no spin, and Gaussian smearing of 0.1 eV), in a cell of 176 atoms at the lattice constants of r²SCAN. One atom of the relaxed crystal is given the kick, and our own velocity Verlet integrator moves the atoms on VASP's forces. Friction on the half of the atoms that lie farthest from the kick stands in for the rest of the crystal. A trajectory ends once every atom is back on a site of its own element, though not necessarily its first one, or once the damage has stopped changing. What is left is then relaxed, and counts as damage if an atom is still out of place and the cell lies over 0.5 eV above the perfect one. The kick is raised in strides of 20%, or more while no atom gets far, and the first stride that leaves damage is halved. Where an atom first went over 1.8 bonds and came back, at under two thirds of the threshold, the kicks 9.5% on either side are tried too.", "limits": "The nuclei are classical and start at rest, with no thermal or zero-point motion, which would blur the threshold. The electrons stay in their lowest state without spin, so excited states and doping play no part. The cell as a whole is neutral, though a vacancy and an interstitial in it can take opposite charges. Damage counts as lasting if it's still there at the end, however small the barrier to its healing, so much of it may not survive at room temperature. A stronger kick doesn't always leave more damage, and a narrow window of damage can be missed between the kicks that were tried, or below them.", "tests_of_the_method": "The cell's size, the friction and the rules for ending a trajectory were tested without DFT, on 180 thresholds in eight classical models of Si, diamond, SiC, GaN, CdTe, quartz and MgO, against longer runs in cells of about 4,000 atoms with no friction, and with the damage relaxed in both. Of the thresholds for any damage, 60% were the same and 86% within 20%, but 8% differed by over a factor of 1.5, and those for a vacancy and an interstitial did about as well. In the same models a search in steps of 9.5% found a lower window of damage in a tenth of the cases, a median 30% lower. The PAW files' errors at short range are from two free atoms' energy in r²SCAN, in VASP at 400 eV, less that with all electrons, in PySCF. Of 24 relaxed vacancy–interstitial pairs that were drawn at random (in Al2O3, AlN, GaAs, Ge, MgO, Si3N4, SiC, SiGe, SiO2), and run for 0.5 ps at about 250 K, 24 lasted. ", "lab_check": "In crystals of this sort these thresholds haven't been checked against measurements. In oxides, the same method's least thresholds for O came out 60% and 72% under two measured ones.", "crystal_in_r²SCAN": {"name": "AlF3 (α-AlF₃ structure)", "axes_in_which_directions_are_indexed_Å": {"a": [4.844, 0.0, 0.0], "b": [-2.422, 4.195, 0.0], "c": [0.0, 0.0, 12.475]}, "volume_per_atom_Å³": 10.56, "masses_Da": {"Al": 26.98, "F": 19.0}, "shortest_distance_between_the_supercell's_images_Å": 12.9, "the_struck_atom's_bonds_Å": {"F": [1.8, 1.8, 1.8, 1.8, 1.8, 1.8]}, "the_struck_atom's_Bader_charge": 2.58, "mean_Bader_charges": {"Al": 2.58, "F": -0.86}}, "direction": {"name": "random direction 6, along [0.3 0.7 −1 0.59], 9° from pointing at a bonded neighbour", "unit_vector": [0.212, 0.682, 0.7], "atoms_near_its_line": [{"element": "F", "ahead_Å": 0.2, "aside_Å": 1.79}, {"element": "F", "ahead_Å": 0.21, "aside_Å": 1.79}, {"element": "F", "ahead_Å": 1.78, "aside_Å": 0.29}, {"element": "Al", "ahead_Å": 3.36, "aside_Å": 0.92}, {"element": "F", "ahead_Å": 4.18, "aside_Å": 0.69}, {"element": "F", "ahead_Å": 4.95, "aside_Å": 1.74}]}, "threshold_displacement_energy_in_r²SCAN": {"for_any_lasting_damage": {"eV": 64.5, "between_eV": [61.6, 67.5]}, "for_a_vacancy_and_an_interstitial": {"eV": 64.5, "between_eV": [61.6, 67.5]}, "about": "Each is the middle of the two kicks that it lies between. The second needs an empty site: one that is left over when as many sites as possible are each given an atom of their own, within 0.8 of their shortest bond, or 0.65 for an atom of another element that has a nearer site. In this open network, an atom with up to four neighbours also fills its first site while it keeps half of them, and has no bond to its own element. And a left-over site with up to four neighbours counts as empty only if the changes in all the atoms' coordination numbers, taken without sign and with 2 more for each bond between anions, add up to more than its own number of neighbours. Otherwise the network is taken to have only switched bonds. The second is usually sought up to three times the first, or 153 eV. The first also counts switched bonds and swapped atoms, if they cost over 0.5 eV. Either counts damage among any of the crystal's elements, and not only the struck one."}, "kicks_tried_in_r²SCAN": [{"kick_eV": 11.9, "outcome": "no damage: the crystal healed", "farthest_move_of_the_struck_atom_Å": 0.75, "most_kinetic_energy_of_another_atom_eV": 6.3, "fs": 87, "steps": 36, "drift_in_energy_as_percent_of_the_kick": 0.1}, {"kick_eV": 17.2, "outcome": "no damage: the crystal healed", "farthest_move_of_the_struck_atom_Å": 0.87, "most_kinetic_energy_of_another_atom_eV": 9.8, "fs": 117, "steps": 51, "drift_in_energy_as_percent_of_the_kick": 0.0}, {"kick_eV": 20.6, "outcome": "no damage: the crystal healed", "farthest_move_of_the_struck_atom_Å": 0.95, "most_kinetic_energy_of_another_atom_eV": 11.9, "fs": 118, "steps": 55, "drift_in_energy_as_percent_of_the_kick": -0.1}, {"kick_eV": 24.8, "outcome": "no damage: the crystal healed", "farthest_move_of_the_struck_atom_Å": 1.06, "most_kinetic_energy_of_another_atom_eV": 14.9, "fs": 120, "steps": 59, "drift_in_energy_as_percent_of_the_kick": -0.2}, {"kick_eV": 29.7, "outcome": "no damage: the crystal healed", "farthest_move_of_the_struck_atom_Å": 1.21, "most_kinetic_energy_of_another_atom_eV": 18.1, "fs": 141, "steps": 70, "drift_in_energy_as_percent_of_the_kick": 0.0}, {"kick_eV": 35.7, "outcome": "no damage: the crystal healed", "farthest_move_of_the_struck_atom_Å": 1.5, "most_kinetic_energy_of_another_atom_eV": 22.4, "fs": 170, "steps": 85, "drift_in_energy_as_percent_of_the_kick": -0.3}, {"kick_eV": 42.8, "outcome": "no damage: the crystal healed", "farthest_move_of_the_struck_atom_Å": 2.09, "most_kinetic_energy_of_another_atom_eV": 27.3, "fs": 199, "steps": 102, "drift_in_energy_as_percent_of_the_kick": -0.3}, {"kick_eV": 51.4, "outcome": "no damage: the crystal healed", "farthest_move_of_the_struck_atom_Å": 2.7, "most_kinetic_energy_of_another_atom_eV": 33.5, "fs": 326, "steps": 144, "drift_in_energy_as_percent_of_the_kick": -0.2}, {"kick_eV": 61.6, "outcome": "no damage: the crystal healed, after 7 F atoms had changed places", "farthest_move_of_the_struck_atom_Å": 3.06, "most_kinetic_energy_of_another_atom_eV": 40.8, "fs": 705, "steps": 244, "drift_in_energy_as_percent_of_the_kick": -0.7}, {"kick_eV": 67.5, "outcome": "damage (empty sites: 1 F; atoms between sites or sharing one: 2 F)", "farthest_move_of_the_struck_atom_Å": 3.25, "most_kinetic_energy_of_another_atom_eV": 45.0, "stored_energy_eV": 5.46, "fs": 736, "steps": 257, "drift_in_energy_as_percent_of_the_kick": -0.8}, {"kick_eV": 74.0, "outcome": "counted as a vacancy and an interstitial: a chain of replacements ran 12.9 Å, right across the periodic cell, and its last atom filled the image of its own vacancy, which in a large crystal wouldn't be there", "farthest_move_of_the_struck_atom_Å": 3.43, "most_kinetic_energy_of_another_atom_eV": 49.5, "fs": 332, "steps": 172, "drift_in_energy_as_percent_of_the_kick": -0.9}], "course_of_the_weakest_damaging_kick_in_r²SCAN": {"kick_eV": 67.5, "columns": ["fs", "the struck atom's distance from its site, Å", "its kinetic energy, eV", "the cell's potential energy, eV"], "rows": [[3.59, 0.76, 47.17, 18.23], [5.23, 1.01, 18.85, 28.66], [7.05, 1.15, 8.09, 14.89], [10.76, 1.34, 6.12, 22.55], [15.86, 1.57, 5.18, 24.74], [24.25, 1.93, 4.13, 27.87], [36.02, 2.44, 3.57, 34.48], [53.93, 3.06, 0.84, 42.75], [82.53, 3.25, 0.08, 45.51], [120.96, 3.1, 0.19, 36.34], [179.78, 2.24, 0.44, 33.73], [271.32, 0.13, 2.61, 24.48], [406.86, 0.14, 0.12, 18.98], [609.67, 0.2, 0.19, 12.23]], "highest_potential_energy": {"eV": 46.66, "as_percent_of_the_kick": 69, "fs": 70.2, "the_struck_atom's_distance_from_its_site_Å": 3.24}, "most_kinetic_energy_of_another_atom": {"element": "F", "eV": 45.02, "fs": 7.6}, "closest_approaches_Å": {"Al–Al": 2.42, "Al–F": 1.01, "F–F": 1.37}, "error_of_the_PAW_files_for_two_free_atoms_that_close_as_percent_of_the_kick": {"Al–F": -3.0, "F–F": 0.1}}, "what_it_leaves_in_r²SCAN": {"kick_eV": 67.5, "the_struck_atom_ends": "on its own site, 0.0 Å from its start", "empty_sites": [{"element": "F", "from_the_struck_atom's_site_Å": 3.69}], "atoms_out_of_place": 2, "those_atoms": [{"atom": "another F (number 5)", "moved_Å": 6.01, "nearest_site": "F", "from_that_site_Å": 0.85, "from_the_nearest_empty_site_or_its_periodic_image_Å": 6.17, "neighbours_Å": [["Al", 1.74], ["Al", 1.82]]}, {"atom": "another F (number 132)", "moved_Å": 1.39, "nearest_site": "F", "from_that_site_Å": 1.39, "from_the_nearest_empty_site_or_its_periodic_image_Å": 6.19, "neighbours_Å": [["Al", 1.77]]}], "atoms_that_took_a_like_atom's_site": 1, "stored_energy_eV": 5.46, "stored_as_percent_of_the_kick": 8}, "energies_by_method": {"about": "Single points in VASP, without spin, on the r²SCAN structures from the kick of 67.5 eV, each less the perfect cell's energy in the same method. They show how far the methods agree on the energies behind the threshold, and aren't thresholds themselves.", "potential_energy_of_its_highest_frame": {"r²SCAN": {"eV": 46.66}, "PBEsol": {"eV": 44.11, "percent_over_r²SCAN": -5.5}, "RPBE": {"eV": 45.8, "percent_over_r²SCAN": -1.9}, "HSE06": {"eV": 47.01, "percent_over_r²SCAN": 0.7}, "with_other_settings": {"r²SCAN on four k-points": {"eV": 46.66, "percent_over_r²SCAN": 0.0}}, "the_methods_agree_on_its_sign": true}, "energy_stored_in_the_relaxed_damage": {"r²SCAN": {"eV": 5.46}, "PBEsol": {"eV": 5.28, "percent_over_r²SCAN": -3.3}, "RPBE": {"eV": 5.6, "percent_over_r²SCAN": 2.6}, "HSE06": {"eV": 5.47, "percent_over_r²SCAN": 0.2}, "with_other_settings": {"r²SCAN on four k-points": {"eV": 5.46, "percent_over_r²SCAN": 0.0}}, "the_methods_agree_on_its_sign": true}, "spin": "In r²SCAN, a start from parallel moments on the atoms around the damage finds no lower state with spin."}, "projectiles_from_r²SCAN's_threshold_for_any_damage": {"about": "The least energy with which each could hand a free atom of this element 64.5 eV, in one head-on collision. These aren't a real ion's thresholds: it loses energy on its way in and pushes on several atoms at once, but in a compound can hand on more by way of another element's atom.", "ions_eV": {"H": 464.0, "He": 143.0, "B": 79.0, "F": 66.5, "Ar": 67.0, "As": 82.8, "Xe": 114.0}, "electron_keV": 524.0}, "structures": {"about": "Lengths are in Å, positions are Cartesian, and atoms are counted from 0.", "primitive_cell": {"symbols": ["Al", "Al", "F", "F", "F", "F", "F", "F"], "cell": [[2.422, 1.3984, 4.1584], [-2.422, 1.3984, 4.1584], [0.0, -2.7967, 4.1584]], "positions": [[0.0, 0.0, 6.2376], [0.0, 0.0, 0.0], [-0.4481, -1.3984, 5.198], [1.435, 0.3111, 5.198], [-0.987, 1.0872, 5.198], [0.4481, 1.3984, 7.2772], [-1.435, -0.3111, 7.2772], [0.987, -1.0872, 7.2772]]}, "struck_atom_of_the_primitive_cell": 0, "supercell_in_primitive_vectors": [[0, 3, -2], [-2, 0, 3], [2, 1, 0]], "struck_atom_of_the_supercell": {"number": 0, "starts_at": [-4.844, -2.797, 10.396]}, "supercell_after_the_kick_of_67.5_eV": {"symbols": ["Al", "Al", "F", "F", "F", "F", "F", "F", "Al", "Al", "F", "F", "F", "F", "F", "F", "Al", "Al", "F", "F", "F", "F", "F", "F", "Al", "Al", "F", "F", "F", "F", "F", "F", "Al", "Al", "F", "F", "F", "F", "F", "F", "Al", "Al", "F", "F", "F", "F", "F", "F", "Al", "Al", "F", "F", "F", "F", "F", "F", "Al", "Al", "F", "F", "F", "F", "F", "F", "Al", "Al", "F", "F", "F", "F", "F", "F", "Al", "Al", "F", "F", "F", "F", "F", "F", "Al", "Al", "F", "F", "F", "F", "F", "F", "Al", "Al", "F", "F", "F", "F", "F", "F", "Al", "Al", "F", "F", "F", "F", "F", "F", "Al", "Al", "F", "F", "F", "F", "F", "F", "Al", "Al", "F", "F", "F", "F", "F", "F", "Al", "Al", "F", "F", "F", "F", "F", "F", "Al", "Al", "F", "F", "F", "F", "F", "F", "Al", "Al", "F", "F", "F", "F", "F", "F", "Al", "Al", "F", "F", "F", "F", "F", "F", "Al", "Al", "F", "F", "F", "F", "F", "F", "Al", "Al", "F", "F", "F", "F", "F", "F", "Al", "Al", "F", "F", "F", "F", "F", "F"], "cell": [[-7.2661, 9.7886, 4.1584], [-4.8441, -11.1869, 4.1584], [2.422, 4.1951, 12.4751]], "positions": [[-4.85, -2.78, 10.39], [-4.85, -2.82, 4.21], [-5.27, -4.18, 9.35], [-3.4, -2.39, 9.42], [-5.82, -1.69, 9.35], [-1.5, 3.29, 13.83], [-6.31, -3.06, 11.37], [-3.86, -3.85, 11.42], [-4.87, -5.56, 14.49], [-4.85, -5.6, 8.32], [-5.25, -6.97, 13.4], [-3.4, -5.26, 13.47], [-5.75, -4.42, 13.36], [-4.45, -4.15, 15.53], [-6.47, -5.79, 15.17], [-3.8, -6.67, 15.42], [-7.5, -1.42, 14.7], [-7.26, -1.39, 8.31], [-7.61, -2.69, 13.48], [-4.48, -1.37, 11.54], [-8.19, -0.33, 13.49], [-6.84, -0.03, 15.55], [-8.88, -1.66, 15.66], [-6.28, -2.4, 15.5], [-9.67, 2.8, 14.53], [-9.68, 2.8, 8.33], [-10.11, 1.37, 13.52], [-8.27, 3.08, 13.47], [-10.67, 3.86, 13.5], [-9.23, 4.21, 15.56], [-11.1, 2.48, 15.54], [-8.69, 1.71, 15.58], [-9.7, 0.0, 18.72], [-9.69, 0.0, 12.45], [-10.22, -1.42, 17.73], [-8.26, 0.27, 17.65], [-10.63, 1.09, 17.63], [-9.24, 1.39, 19.74], [-11.13, -0.3, 19.78], [-8.72, -1.09, 19.76], [-0.01, 0.0, 6.22], [-0.07, 0.0, -0.03], [-0.43, -1.4, 5.2], [1.48, 0.29, 5.21], [-0.98, 1.07, 5.15], [0.48, 1.4, 7.23], [-1.45, -0.28, 7.26], [0.91, -1.11, 7.32], [-2.29, 1.52, 10.37], [-2.44, 1.39, 4.12], [-2.8, 0.07, 9.38], [-0.88, 1.71, 9.33], [-3.31, 2.54, 9.3], [-1.81, 2.91, 11.39], [-3.78, 1.26, 11.35], [-1.42, 0.38, 11.47], [-2.41, -1.41, 14.56], [-2.41, -1.35, 8.33], [-2.88, -2.8, 13.52], [-1.01, -1.14, 13.48], [-3.45, -0.32, 13.49], [-2.0, -0.02, 15.59], [-3.89, -1.7, 15.55], [-1.44, -2.49, 15.61], [-2.44, -4.2, 18.69], [-2.42, -4.19, 12.46], [-2.84, -5.58, 17.65], [-0.97, -3.88, 17.69], [-3.42, -3.11, 17.64], [-2.0, -2.8, 19.73], [-3.87, -4.5, 19.73], [-1.44, -5.27, 19.76], [-4.78, 5.58, 10.44], [-4.86, 5.58, 4.16], [-5.23, 4.19, 9.38], [-3.42, 6.02, 9.33], [-5.84, 6.65, 9.4], [-4.41, 7.05, 11.44], [-6.24, 5.26, 11.48], [-3.77, 4.57, 11.44], [-4.84, 2.79, 14.54], [-4.8, 2.81, 8.33], [-5.36, 1.21, 13.58], [-3.68, 3.05, 13.31], [-5.94, 3.85, 13.6], [-4.41, 4.2, 15.58], [-6.25, 2.43, 15.6], [-3.79, 1.75, 15.57], [-4.86, -0.01, 18.72], [-4.68, 0.2, 12.33], [-5.3, -1.37, 17.64], [-3.45, 0.29, 17.66], [-5.85, 1.08, 17.67], [-4.41, 1.4, 19.75], [-6.3, -0.32, 19.74], [-3.87, -1.08, 19.76], [-4.84, -2.81, 22.85], [-4.86, -2.79, 16.61], [-5.28, -4.2, 21.81], [-3.4, -2.48, 21.83], [-5.82, -1.71, 21.8], [-4.41, -1.4, 23.88], [-6.29, -3.1, 23.87], [-3.84, -3.9, 23.88], [-7.3, 6.97, 14.57], [-7.23, 6.97, 8.34], [-7.76, 5.59, 13.53], [-5.86, 7.23, 13.54], [-8.24, 8.09, 13.52], [-6.83, 8.39, 15.58], [-8.73, 6.7, 15.59], [-6.32, 5.9, 15.63], [-7.27, 4.2, 18.72], [-7.26, 4.2, 12.48], [-7.72, 2.79, 17.68], [-5.83, 4.48, 17.68], [-8.25, 5.28, 17.66], [-6.82, 5.6, 19.75], [-8.69, 3.87, 19.76], [-6.27, 3.12, 19.76], [-7.28, 1.4, 22.85], [-7.27, 1.4, 16.64], [-7.71, -0.02, 21.84], [-5.85, 1.74, 21.82], [-8.33, 2.44, 21.84], [-6.82, 2.82, 23.88], [-8.65, 1.07, 23.95], [-6.26, 0.35, 23.9], [-0.04, 2.74, 14.6], [0.04, 2.81, 8.27], [-0.37, 1.24, 13.64], [1.28, 3.14, 13.42], [-0.57, 5.11, 12.99], [0.41, 4.2, 15.54], [-1.25, 2.37, 15.89], [1.1, 1.73, 15.57], [0.01, -0.01, 18.75], [0.02, -0.03, 12.49], [-0.43, -1.42, 17.7], [1.41, 0.33, 17.68], [-1.06, 1.01, 17.79], [0.44, 1.41, 19.8], [-1.41, -0.34, 19.8], [1.01, -1.09, 19.75], [-2.46, 7.0, 14.55], [-2.4, 7.01, 8.27], [-2.95, 5.62, 13.53], [-1.09, 7.46, 13.49], [-3.48, 8.11, 13.53], [-2.01, 8.39, 15.6], [-3.9, 6.7, 15.6], [-1.46, 5.93, 15.59], [-2.42, 4.2, 18.71], [-2.1, 4.38, 12.5], [-2.9, 2.77, 17.73], [-0.99, 4.51, 17.66], [-3.41, 5.27, 17.67], [-1.97, 5.6, 19.75], [-3.86, 3.91, 19.76], [-1.43, 3.13, 19.78], [-4.83, 8.36, 18.73], [-4.95, 8.36, 12.54], [-5.28, 6.95, 17.72], [-3.39, 8.68, 17.7], [-5.79, 9.4, 17.65], [-4.38, 9.76, 19.77], [-6.28, 8.08, 19.76], [-3.85, 7.29, 19.8], [-4.82, 5.61, 22.87], [-4.85, 5.58, 16.64], [-5.25, 4.2, 21.86], [-3.34, 5.91, 21.88], [-5.8, 6.68, 21.83], [-4.37, 6.99, 23.92], [-6.25, 5.27, 23.92], [-3.81, 4.51, 23.95]]}}, "run_times": ["r²SCAN relaxation of the crystal's own cell in VASP (8 atoms): 369 s on 16 vCPUs (Intel Xeon).", "r²SCAN relaxation in VASP (176 atoms): 437 s on 32 vCPUs (Intel Xeon).", "a leg of a r²SCAN trajectory in VASP, 32 runs (176 atoms): 480 to 4,045 s each on 32 vCPUs (AMD EPYC, Intel Xeon).", "r²SCAN relaxation after a trajectory, in VASP (176 atoms): 789 s on 32 vCPUs (AMD EPYC).", "single points in VASP (r²SCAN, PBEsol, RPBE), 3 runs (176 atoms): 181 to 272 s each on 32 vCPUs (AMD EPYC, Intel Xeon).", "single point in VASP (r²SCAN), 4 runs (176 atoms): 187 to 662 s each on 32 vCPUs (AMD EPYC, Intel Xeon).", "single points in VASP (r²SCAN, HSE06), 3 runs (176 atoms): 1,156 to 1,732 s each on 32 vCPUs (AMD EPYC, Intel Xeon).", "r²SCAN single point in VASP, with Bader's charges by critic2 (176 atoms): 209 s on 32 vCPUs (AMD EPYC)."]}